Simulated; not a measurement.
{"formula": "La6Al2GeS14", "space_group": "P3", "property": "Pockels effect", "method": {"name": "r²SCAN perturbation theory for χ⁽²⁾, the Raman tensors, the Born charges and the vibrations at Γ, in a clamped cell at 0 K and at low optical frequency", "program": "The DFT code, with our own scripts for combining those by Veithen, Gonze and Ghosez's formula", "known_error": "In our tests on ten bulk crystals with gaps over 1.5 eV in r²SCAN, a main entry was typically 16% from the measured one and 0.6 to 1.3 times it, but three or four times off against films of AlN and GaN, and other entries were rougher."}, "notes": ["r is in Voigt's notation, with x along a and z along c. Symmetry gives the entries that aren't listed, and all change sign in the inverted crystal.", "Each largest value is over all polarisations of the light and directions of the field. The field's sense, which isn't given, is the one that makes r positive, and its parts' signs follow that.", "A field E changes the refractive index n by −n³rE/2.", "The remaining notes are on the crystal's structure and ground state.", "The gap in r²SCAN is typically 20 to 30% too narrow, by our tests."], "values": {"largest_r_pm_per_V": 0.86, "largest_n3r_pm_per_V": 13.1, "largest_n3r_over_the_permittivity_along_the_field_pm_per_V": 0.7, "of_the_largest_r": {"light_polarised": "along c", "field": "along c", "electrons_part_pm_per_V": -0.31, "ions_part_pm_per_V": 1.17, "clamped_permittivity_along_the_field": 18.8, "vibrations_that_give_most": [{"frequency_cm-1": 80, "part_pm_per_V": 1.01, "kinetic_energy": "63% on La and 29% on S"}, {"frequency_cm-1": 54, "part_pm_per_V": 0.39, "kinetic_energy": "83% on La and 16% on S"}]}, "r_pm_per_V": {"r33": -0.86, "r11": -0.41, "r22": -0.35, "r13": -0.24, "r51": -0.16, "r41": 0.04}, "electrons_parts_pm_per_V": {"r33": 0.31, "r11": -0.18, "r22": -0.15, "r13": -0.27, "r51": -0.28, "r41": 0.0}, "ions_parts_pm_per_V": {"r33": -1.17, "r11": -0.23, "r22": -0.2, "r13": 0.03, "r51": 0.12, "r41": 0.04}, "refractive_indices_for_light_polarised": {"across c": 2.518, "along c": 2.473}}, "structure": {"cell": {"a": 10.289, "c": 5.936}, "sites": [["La", "3d", 0.102, 0.2993, 0], ["La", "3d", 0.4598, 0.4321, 0.5129], ["Al", "1a", 0, 0, 0.586], ["Al", "1b", "1/3", "2/3", 0.7409], ["Ge", "1c", "2/3", "1/3", 0.0893], ["S", "1a", 0, 0, 0.2146], ["S", "1c", "2/3", "1/3", 0.7216], ["S", "3d", 0.1026, 0.5805, 0.9676], ["S", "3d", 0.1825, 0.4351, 0.512], ["S", "3d", 0.231, 0.1462, 0.7311], ["S", "3d", 0.4407, 0.1857, 0.2361]], "relaxed_in": "r²SCAN", "starting_structure": "a guess, made by putting other elements into another crystal's structure, and relaxing or resizing it with learned potentials"}, "ground_state": {"method": "r²SCAN", "program": "dft", "energy_above_hull_meV_per_atom": 1, "magnetic_order": "none"}, "notes_on_the_results": {"notes": ["The electrons' response keeps r²SCAN's own gap, which is about 2.4 eV on its k-mesh, though a mesh can miss the band edges. The cell is clamped, as above its acoustic resonances, so the part that a piezoelectric strain adds is left out.", "An assumed error of 0.06 eV/Å² in the force constants could change the largest r by about 0.09 pm/V.", "The product n³r is largest for about the same light and field as r.", "The ratio of n³r to the clamped permittivity along the field is largest for about the same light and field as r."]}, "run_times": {"this_property": ["r²SCAN DFPT Raman tensors and χ⁽²⁾ with their ground state (23 atoms, 36 k-points, 45-point k-mesh for the density and further k-points of its own for the field's response): 6.5 min on 16 vCPUs (Intel Xeon).", "r²SCAN DFPT Γ-point phonons, permittivity and Born charges with their ground state (23 atoms, 36 k-points, further k-points of its own for the field's response): 1.8 min on 16 vCPUs (AMD EPYC).", "Together these used 2.2 vCPU-hours."]}}